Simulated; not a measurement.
{"formula": "CrRh4", "space_group": "I4/m", "property": "magnetic moments under pressure", "method": {"name": "r²SCAN, from cells of slightly less and more volume with the shape and atoms relaxed, at 0 K", "program": "dft", "known_error": "In our tests of r²SCAN on three strongly magnetic metals, the net moment's fall with pressure was within 12% of the measured one in two of them, but three times too small in YFe₂, and in 29 crystals whose d ln m/d ln V was 1 or more, another meta-GGA found no magnetic order in half, and typically differed by a factor of two in the rest."}, "notes": ["The remaining notes are on the crystal's structure and ground state.", "r²SCAN puts the magnetic metals Cr, Fe and Co too low in energy beside many of their compounds, so one that has been made can seem unstable, most of all where that element is among its competing phases.", "r²SCAN can give a metal moments that are too large, or that the real one lacks, and can choose the wrong order."], "structure": {"cell": {"a": 5.986, "c": 3.806}, "sites": [["Cr", "2a", 0, 0, 0], ["Rh", "8h", 0.2003, 0.398, 0]], "relaxed_in": "r²SCAN", "starting_structure": "a calculated one from the Alexandria database"}, "values": {"log_moment_slope_with_log_volume": 2.63, "hydrostatic_bulk_modulus_GPa": 234}, "ground_state": {"method": "r²SCAN", "program": "dft", "energy_above_hull_meV_per_atom": 36, "magnetic_order": "ferromagnetic"}, "notes_on_the_results": {"notes": ["With 2% less and more volume (steps of 0.02 in ln V), and the shape and atoms relaxed, in the same magnetic order, the pressure changes by +4.94 and −4.44 GPa, which is a bulk modulus of 234 GPa. Each 1% of volume changes a by 0.34% and c by 0.33%.", "The integral of the spin density's size, which is 0.85 μB per atom, changes by −5.16% when squeezed and by +5.36% when stretched, so d ln m/d ln V is 2.63. The net moment changes by +0.022 and −0.033 μB per formula unit."]}, "run_times": {"this_property": ["r²SCAN relaxation in a fixed cell, 5 runs (5 atoms, 1,296 k-points, spin-polarised): from 10 s (1 step) to 17 s (4 steps) on 16 vCPUs (AMD EPYC), summing to 71 s."]}}